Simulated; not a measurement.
{"formula": "Ba3Au2Zn2Sb4", "space_group": "P-3m1", "property": "relaxed structure and formation energy", "method": {"name": "r²SCAN+rVV10", "program": "dft"}, "notes": ["A learned potential took the relaxation's first steps, and DFT finished it. No distortion of lower symmetry was looked for, except any that an order of spins or orbitals brings, so the crystal may be unstable against one.", "The values with spin–orbit coupling rest on a further run, with no atom moved. All the others leave it out.", "The hull is built from a list of measured and predicted phases of these elements, in the same method. Most of those were relaxed by a learned potential and then loosely by DFT, which in a few left the potential's cell as it was.", "In our tests the cohesive energies of 22 transition metals missed by 0.4 eV per atom on average, and a compound carries its elements' errors in proportion.", "A label such as Ba1 counts that element's sites, in the structure's order.", "The formation energy is relative to bcc Ba, fcc Au, hcp Zn and rhombohedral Sb.", "Our list of phases has no other structure of this formula, so none was compared."], "caution": "Some of these results are doubtful; see the notes after them.", "structure": {"cell": {"a": 4.702, "c": 17.201}, "sites": [["Ba", "1a", 0, 0, 0], ["Ba", "2c", 0, 0, 0.2748], ["Au", "2d", "1/3", "2/3", 0.1382], ["Zn", "2d", "1/3", "2/3", 0.5619], ["Sb", "2d", "1/3", "2/3", 0.4016], ["Sb", "2d", "1/3", "2/3", 0.8634]], "relaxed_in": "r²SCAN+rVV10", "before_relaxation": {"source": "a calculated one, made by putting other elements into a structure from the Materials Project or the Crystallography Open Database and relaxing it with the learned potential PET-OMat", "space_group": "P-3m1", "cell": {"a": 4.786, "c": 17.414}, "sites": [["Ba", "1a", 0, 0, 0], ["Ba", "2c", 0, 0, 0.2763], ["Au", "2d", "1/3", "2/3", 0.1388], ["Zn", "2d", "1/3", "2/3", 0.5626], ["Sb", "2d", "1/3", "2/3", 0.4025], ["Sb", "2d", "1/3", "2/3", 0.8621]]}}, "values": {"formation_energy_eV_per_atom": -0.849, "energy_above_hull_meV_per_atom": 33, "cohesive_energy_eV_per_atom": 3.47, "band_gap_eV": 0.0, "states_at_fermi_level_per_eV_per_atom": 0.04, "unenhanced_sommerfeld_coefficient_mJ_per_K2_per_mol_of_atoms": 0.09, "density_g_per_cm3": 7.18, "volume_Å3_per_atom": 29.94, "magnetic_order": "none", "formation_energy_with_spin_orbit_eV_per_atom": -0.852, "band_gap_with_spin_orbit_eV": 0.0, "states_at_fermi_level_with_spin_orbit_per_eV_per_atom": 0.04, "dimensions_of_bonding": 3, "is_polar": false, "nearest_neighbours_Å": {"Au–Sb": 2.71, "Zn–Sb": 2.76, "Ba–Sb": 3.48}, "neighbours": {"Ba1": "6 Sb at 3.59 Å and 6 Au at 3.61 Å", "Ba2": "6 Sb (3 at 3.48 and 3 at 3.61 Å), 3 Au at 3.59 Å and 3 Zn at 3.91 Å", "Au": "3 Sb at 2.71 Å and 6 Ba (3 at 3.59 and 3 at 3.61 Å)", "Zn": "4 Sb (1 at 2.76 and 3 at 2.79 Å), 3 Zn at 3.45 Å and 3 Ba at 3.91 Å", "Sb1": "4 Zn (1 at 2.76 and 3 at 2.79 Å) and 3 Ba at 3.48 Å", "Sb2": "3 Au at 2.71 Å and 6 Ba (3 at 3.59 and 3 at 3.61 Å)"}, "lowest_mixture_of_other_formulas": [{"formula": "BaAuSb", "space_group": "P6_3/mmc", "share_of_atoms": 0.545, "formation_energy_eV_per_atom": -1.061, "structure_is_from": "the Materials Project"}, {"formula": "BaZn2Sb2", "space_group": "Pnma", "share_of_atoms": 0.455, "formation_energy_eV_per_atom": -0.667, "structure_is_from": "the Materials Project"}], "energy_above_that_mixture_meV_per_atom": 33}, "notes_on_the_results": {"notes": ["The states at the Fermi level are averaged over about 0.1 eV. Its bands overlap so little that this average may be what gives it most of them, so they and the Sommerfeld coefficient are only rough.", "No lower state came from starting with parallel spins.", "It has no gap, as the valence and conduction bands overlap, by at least 0.03 eV.", "With spin–orbit coupling it has no gap, as the valence and conduction bands overlap by at least 0.05 eV. Without it there is none, as they overlap by at least 0.03 eV. The two overlaps come from different k-points, so a change in them needn't all be the coupling's.", "Its bands, in r²SCAN+rVV10, touch or overlap only slightly, and that functional can close a real gap."], "on_the_method": {"known_error": "On compounds with a large volume per atom in our tests, it missed measured formation enthalpies by 0.06 eV per atom and volumes by 1.7% on average. Its competing phases and elements may have used any of our builds. Put on one zero, their energies agreed within 0.13 meV per atom in nine of ten, but about one magnetic run in fifty ended in another state."}}, "run_times": {"relaxation_and_ground_state": ["r²SCAN+rVV10 single point, 2 runs (11 atoms): 12 s (36 k-points, spin-polarised) and 12 s (144 k-points, light settings) on 4 vCPUs (AMD EPYC).", "r²SCAN+rVV10 single point, 3 runs (11 atoms): from 7 s (144 k-points, spin-polarised, light settings) to 9 s (324 k-points) on 16 vCPUs (AMD EPYC), summing to 25 s.", "r²SCAN+rVV10 relaxation (11 atoms, 144 k-points, 5 steps): 19 s on 16 vCPUs (AMD EPYC).", "r²SCAN+rVV10 single point with band energies, 4 runs (11 atoms, 225 k-points): from 9 s (bands at 31 k-points) to 45 s (bands at 300 k-points) on 16 vCPUs (AMD EPYC), summing to 76 s.", "r²SCAN+rVV10 single point with density of states (11 atoms, 72 k-points, 576-point k-mesh for the density of states): 14 s on 16 vCPUs (AMD EPYC).", "r²SCAN+rVV10+SOC single point with density of states (11 atoms, 72 k-points, 576-point k-mesh for the density of states): 2.6 min on 16 vCPUs (AMD EPYC).", "r²SCAN+rVV10+SOC single point with band energies (11 atoms, 72 k-points, bands at 9 k-points): 14 s on 16 vCPUs (AMD EPYC).", "Together these used 82 vCPU-minutes."]}}